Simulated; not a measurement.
{"formula": "Ba3SiO", "space_group": "Pnma", "property": "band gap", "method": {"name": "HSE06, without phonons or spin–orbit coupling, but for the values that name the coupling", "program": "our DFT code"}, "caution": "The crystal's structure or ground state is in some doubt; see the notes after the results.", "values": {"band_gap_eV": 0.6, "gap_type": "direct", "valence_top_at": "Γ", "conduction_bottom_at": "Γ", "least_direct_gap_eV": 0.6, "band_gap_with_spin_orbit_eV": 0.59}, "measured": ["Measured: band gap 0.62 eV (orthorhombic inverse perovskite, ceramic, 300 K, diffuse reflectance)."], "structure": {"cell": {"a": 7.575, "b": 10.687, "c": 7.505}, "sites": [["Ba", "4c", 0.0147, 0.25, 0.0728], ["Ba", "8d", 0.2161, 0.0379, 0.7154], ["Si", "4c", 0.4698, 0.25, 0.9905], ["O", "4a", 0, 0, 0]], "relaxed_in": "r²SCAN+rVV10", "starting_structure": "a calculated one from the Materials Project"}, "ground_state": {"method": "r²SCAN+rVV10", "program": "our DFT code", "energy_above_hull_meV_per_atom": 0, "band_gap_eV": 0.42, "magnetic_order": "none"}, "notes_on_the_results": {"notes": ["The gap with spin–orbit coupling is HSE06's, less the 0.01 eV that the coupling takes from the gap in r²SCAN on this structure.", "The remaining notes are on the crystal's structure and ground state.", "Only estimates put some other structures of this formula higher, so one may still be lower. They rest on stored DFT results in our DFT code's r²SCAN and VASP's r²SCAN, shifted by a fit to the scale of our DFT code's r²SCAN+rVV10. Only the shift depends on structures that a learned potential relaxed."], "on_the_method": {"known_error": "In our tests on 27 semiconductors to which it gave under 1 eV, HSE06 missed the measured gap by 0.2 eV on average."}}, "run_times": {"this_property": ["Our DFT code, HSE06 single point with band energies (20 atoms, 24 k-points, bands at 1 k-point): 90 s on 32 vCPUs (Intel Xeon).", "Our DFT code, r²SCAN single point, 2 runs (20 atoms): 16 s (72 k-points) and 18 s (3×3×3 k-mesh) on 4 vCPUs (AMD EPYC).", "Our DFT code, r²SCAN single point with band energies (20 atoms, 36 k-points, bands at 72 k-points): 56 s on 16 vCPUs (Intel Xeon).", "Our DFT code, r²SCAN single point with band energies, 2 runs (20 atoms, 36 k-points): 11 s (bands at 4 k-points) and 18 s (bands at 7 k-points) on 4 vCPUs (AMD EPYC).", "Our DFT code, r²SCAN+SOC single point with band energies (20 atoms, 24 k-points, with a search for the band edges): 9.8 min on 16 vCPUs (AMD EPYC).", "Together these used 3.7 vCPU-hours.", "Of these, the runs added for a study of the band edges with spin–orbit coupling used 2.9 vCPU-hours."]}}